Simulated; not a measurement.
{"step": "Ir(MeCp)(cod)* → Ir(cod)* + (MeCp)*", "covered_by": "H*, 10 in the cell, or 5.5 a nm²", "abbreviations": {"MeCp": "methylcyclopentadienyl, C6H7", "cod": "1,5-cyclooctadiene, C8H12"}, "face": "Ir(211)", "about": "Part of a network of reactions for the thermal atomic layer deposition of Ir on itself. The slab was cut from the crystal at rev-vdW-DF2's lattice (a = 3.859 Å), and is 8.5 Å thick, with its lowest 50% of atoms held. It has (111) terraces three atoms wide, between (100) steps. In rev-vdW-DF2's tests of this slab with Cl, CO and an adatom, a finer k-mesh than the energies' moved an energy of adsorption by up to 0.008 eV (0.4%), a wider cell (where the site was the same) by 0.009 eV (0.5%), and more held layers by 0.02 eV (1.2%), where the percentages are of those energies' mean size.", "method": "Plane-wave PAW DFT in our DFT code. rev-vdW-DF2 made the structures and vibrations, from starts that learned potentials proposed, and r²SCAN+rVV10, optB88-vdW and RPBE are single points on those structures. optB88-vdW is close kin to rev-vdW-DF2, so their agreement shows little. RPBE has no dispersion, so it binds large fragments too weakly, to the slab and to each other. A star marks what is adsorbed. Energies are electronic, with no zero-point energy unless they say so. PET-MAD ran with D3 dispersion. The slab is Ir120, with its lowest 60 atoms held, in a cell of 1.82 nm² by 27.5 Å, with a dipole correction. Its k-mesh is 2×2 shifted for structures and 2×2 shifted for energies, which are extrapolated from a Gaussian smearing of 0.2 eV. Each energy had a search for lower electronic states. rev-vdW-DF2's also tested for a magnet, and the other methods have spin only where it found one. In a bond or a structure the slab's atoms are marked (s) and the layer's (l), and z is from the slab's highest atom under the layer alone. Atoms count as bonded within 1.22 times the sum of their covalent radii plus 0.1 Å, and hollows of different stacking aren't told apart. Wavenumbers are with the slab held still, so by the reduced mass the stretch of a bond to one of its atoms is too low, by up to about half where that atom is much the lighter. The layer is held still too, so the stretch of a heavy atom's bond to one of its light atoms can be several times too low. The layer's copies are spectators, and whatever the equation names is added to them. Every structure has that same count, which stay whole on the slab but are arranged anew, and its energy is taken against the layer alone, as its own search arranged it, which needn't be the lowest way. What is added can squeeze the spectators into the rest of a small cell, which can cost more than on a wide face at this coverage. Only a metal atom that is added, bare or in a complex, may bond to spectators, and not if one of its ligands is their like. Any other bond to one counts as another species, and so as another step. Whether such a layer would form, or last at a process's temperature, isn't tested here. Each reactant and product is at its lowest found, in a cell of its own with the whole layer. But Ir(MeCp)(cod)* was sought by landing the free molecule, so a lower form may lie behind a barrier. A path may pass through such a form, and the values still count from the given one.", "the_layer_alone_in_rev-vdW-DF2": {"copies_by_their_bonds": {"H to 2 Ir": 10}}, "search": "The learned potential PET-MAD began 32 scans, tried tops in 64 further arrangements of the spectators, and refined the lowest. DFT tried 3 of its lowest paths, and a lower one may exist. Moves between sites, of the spectators too, are taken to be faster than the step.", "known_errors": ["Against 15 barriers of small molecules on Ru, Rh, Ir and NiAl, derived from measurements (three are those of functionals that match molecular beams, one of them RPBE), the mean absolute error was 0.41 eV (46% of the mean size) in rev-vdW-DF2, 0.50 (55%) in r²SCAN+rVV10, 0.35 (39%) in optB88-vdW and 0.16 (18%) in RPBE. On average rev-vdW-DF2 put the 7 from the gas 0.56 eV (77%) too low, the 5 splittings on the surface 0.29 eV (31%) too low and the 3 recombinations 0.28 eV (22%) too high. In rev-vdW-DF2, 29 differences between them of over 0.2 eV (0.87 on average) were 58% off, and 86% had the right sign. So rev-vdW-DF2 missed our pass mark (0.2 eV and 25%, with differences under 50% off and 85% right in sign). RPBE met it. Trends between faces are barely tested. No measured case had a halogen, a precursor or a large ligand, or was on Mo or a silicide.", "In all 26 whole reactions that were checked against tabulated enthalpies (of metal halides, carbonyls and RuO₄), all four methods put the way from the gaseous precursor to the film too far uphill, by a mean 1.6 to 1.9 eV a molecule (47% to 57% of the mean size). Their spread doesn't show this error, and how it's shared among the steps is unknown.", "That check is of clean faces. Among spectators only two values were checked, water's binding among O on Ru and CO's barrier to burning among O on Rh (with 0.44 of a layer, against the measured 0.5), and the mean absolute error was 0.18 eV (20% of the mean size) in rev-vdW-DF2, 0.33 (37%) in r²SCAN+rVV10, 0.18 (21%) in optB88-vdW and 0.27 (30%) in RPBE. These are too few for a pass.", "A lower arrangement may exist. A fragment that is no step's reactant has seldom had such a start.", "Of 161 random states and tops on covered faces, a search twice as long from another seed found one lower by over 0.1 eV for 29 (18%), by 1.12 eV at most, and only a higher one for 25. It found one for 1 of the 2 that had none.", "In 14 random cases with no spin in the narrower cells, VASP's r²SCAN+rVV10 gave the saddles' heights over their two ends within 0.008 eV of this program's on average (1.0% of their mean size), and 0.04 eV at worst."], "outcome": "The top is a saddle that was converged on DFT's forces, with a negative curvature along its mode. DFT relaxations from its two sides gave the structures before and after it. Those could stop at 0.05 eV/Å, so either may be a shelf and no true minimum.", "top_above_the_reactants_eV": {"covered": {"rev-vdW-DF2": 0.0, "r²SCAN+rVV10": -0.01, "optB88-vdW": 0.02, "RPBE": 0.05, "range": "0.06 eV, of values near zero (0.03 eV without RPBE)"}, "clean": {"rev-vdW-DF2": 0.29, "r²SCAN+rVV10": 0.26, "optB88-vdW": 0.37, "RPBE": 0.3}}, "top_above_the_free_molecule_eV": {"covered": {"rev-vdW-DF2": -3.09, "r²SCAN+rVV10": -3.72, "optB88-vdW": -3.01, "RPBE": 0.2, "range": "3.92 eV, 156% of their mean size (0.71 eV without RPBE)", "signs": "differ, but only by RPBE's"}, "clean": {"rev-vdW-DF2": -4.08, "r²SCAN+rVV10": -4.81, "optB88-vdW": -3.88, "RPBE": -0.83}}, "rise_of_the_top_from_the_clean_face_eV": {"rev-vdW-DF2": 0.99, "r²SCAN+rVV10": 1.09, "optB88-vdW": 0.87, "RPBE": 1.03, "range": "0.22 eV, 22% of their mean size (0.22 eV without RPBE)", "signs": "agree"}, "rates": {"about": "By transition-state theory, at kT/h over the highest in free energy of the top and the two sides, with no tunnelling, diffusion or count of equivalent paths. Where two fragments meet, a constant is per site, and is to be multiplied by both coverages. The adsorbate's atoms vibrate harmonically on a rigid slab, with imaginary modes and those under 50 cm⁻¹ raised to that, which understates the entropy of what is loosely bound. They leave out the layer's own vibrations and the entropy of its arrangements. The products apart have no energy here, so no rise to them is counted.", "°C": [200, 300, 400], "forward": {"rev-vdW-DF2_zero_point_change_to_the_top_eV": -0.01, "rev-vdW-DF2_prefactor_over_the_top_at_300_°C_per_s": "1.6e+12", "log10_rate_constant_per_s": {"rev-vdW-DF2": [12.3, 12.3, 12.3], "r²SCAN+rVV10": [12.4, 12.4, 12.4], "optB88-vdW": [12.1, 12.2, 12.2], "RPBE": [11.8, 11.9, 11.9], "range": [0.6, 0.5, 0.5], "range_without_RPBE": [0.3, 0.2, 0.2]}}, "from_the_gas": {"about": "Of an ideal gas that is trapped at every collision, and then either leaves or takes this step, on 15 sites a nm². It assumes a free way to where the path begins, which may be a ready hole in the layer, so the real chance may be orders of magnitude lower.", "collisions_per_site_and_s_at_10_Pa": [4100.0, 3800.0, 3500.0], "log10_chance_per_collision_if_the_way_in_is_free": {"rev-vdW-DF2": [0.0, 0.0, 0.0], "r²SCAN+rVV10": [0.0, 0.0, 0.0], "optB88-vdW": [0.0, 0.0, 0.0], "RPBE": [-10.0, -9.5, -9.2], "range": [10.0, 9.5, 9.2], "range_without_RPBE": [0.0, 0.0, 0.0]}}}, "in_rev-vdW-DF2": {"apart": {"Ir(MeCp)(cod)*": "Ir to 2 Ir; C to 1 Ir (×4)"}, "along_the_path": {"before": {"eV_against_the_top_on_the_structures_mesh": 0.0, "parting_Ir1–C7_Å": 2.25, "bonded": "Ir to 2 Ir; C to 1 Ir (×4)"}, "top": {"eV_against_the_top_on_the_structures_mesh": 0.0, "parting_Ir1–C7_Å": 2.35, "bonded": "Ir to 2 Ir; C to 1 Ir (×4)"}, "after": {"eV_against_the_top_on_the_structures_mesh": -0.82, "parting_Ir1–C7_Å": 3.27, "bonded": "Ir to 5 Ir; C to 1 Ir (×5)"}}, "at_the_top": {"bonds_to_the_slab_Å": {"Ir1–Ir(s)": [2.71, 2.72], "C6–Ir(s)": [2.16], "C9–Ir(s)": [2.13], "C11–Ir(s)": [2.24], "C13–Ir(s)": [2.2]}, "own_bonds_Å": {"C2–C6": 1.51, "Ir1–C7": 2.35, "C6–C7": 1.5, "C7–C9": 1.49, "C9–C11": 1.49, "C6–C13": 1.5, "C11–C13": 1.43, "Ir1–C15": 2.16, "Ir1–C17": 2.2, "C15–C17": 1.42, "C17–C19": 1.52, "C19–C22": 1.53, "Ir1–C25": 2.2, "C22–C25": 1.51, "Ir1–C27": 2.15, "C25–C27": 1.42, "C27–C29": 1.53, "C15–C32": 1.51, "C29–C32": 1.55}, "bader_charge_e": 0.17, "bader_charges_e": {"Ir1": 0.33, "C2": 0.03, "C6": -0.07, "C7": -0.07, "C9": -0.09, "C11": -0.09, "C13": -0.09, "C15": -0.07, "C17": -0.09, "C19": 0.04, "C22": 0.03, "C25": -0.08, "C27": -0.07, "C29": 0.04, "C32": 0.04}, "work_function_eV": {"the_layer_alone": 5.71, "with_it": 4.52}, "wavenumbers_cm-1": "33i 54 87 94 104 110 136 148 162 185 232 238 248 248 271 308 328 340 348 383 385 440 451 486 500 574 576 614 667 672 690 742 771 787 790 802 821 833 845 863 869 872 911 930 935 953 959 968 983 989 1002 1009 1020 1040 1046 1085 1117 1145 1156 1167 1179 1182 1213 1213 1220 1265 1266 1271 1294 1298 1309 1331 1336 1349 1356 1384 1417 1418 1427 1429 1433 1444 1457 2765 2867 2891 2902 2903 2919 2934 2948 2961 2968 2978 2988 3028 3032 3037 3043 3064 3066 3081", "to_the_nearest_spectators_Å": ["H16–H(l) 2.10", "H21–H(l) 2.39", "H23–H(l) 2.54"], "structure_Å": "Ir1 0.00 0.00 1.39; C2 -2.56 -2.95 2.84; H3 -1.52 -3.18 3.10; H4 -3.11 -2.75 3.78; H5 -2.99 -3.85 2.39; C6 -2.68 -1.76 1.92; C7 -2.09 -0.46 2.35; H8 -1.77 -0.42 3.39; C9 -3.05 0.60 1.91; H10 -3.14 1.51 2.52; C11 -4.31 -0.07 1.50; H12 -5.29 0.40 1.63; C13 -4.10 -1.48 1.48; H14 -4.89 -2.22 1.63; C15 0.65 -1.37 2.92; H16 0.31 -2.38 2.67; C17 1.81 -0.92 2.24; H18 2.23 -1.62 1.50; C19 2.81 0.01 2.89; H20 2.91 -0.25 3.96; H21 3.80 -0.18 2.43; C22 2.46 1.50 2.71; H23 3.13 1.93 1.94; H24 2.67 2.08 3.63; C25 1.03 1.73 2.28; H26 0.87 2.61 1.65; C27 -0.05 1.31 3.10; H28 -0.96 1.91 3.04; C29 0.19 0.62 4.45; H30 -0.64 0.86 5.13; H31 1.10 1.05 4.90; C32 0.33 -0.92 4.33; H33 1.13 -1.28 5.01; H34 -0.59 -1.41 4.67; Ir(s) -1.60 -1.74 0.05; Ir(s) -2.13 1.03 0.04; Ir(s) -4.07 -0.79 -0.61; H(l) -0.65 -2.99 0.90; H(l) 5.23 1.10 1.01; H(l) 4.63 3.78 1.04"}}, "notes": ["Ir(MeCp)(cod)* is bound differently on the clean face (Ir to 4 Ir; C to 1 Ir (×6)), so the two faces' values are of unlike states.", "In RPBE the reactant lies above the free molecule at this structure, so barriers and rates from that state mean little there."], "doubts": ["The barrier to getting through the layer from the gas has no estimate here, and may be what limits this step.", "Some of these results are doubtful; see the notes after them."], "notes_on_the_results": {"doubts": ["Ir(MeCp)(cod)* has a ring that lies on the surface, and holds its Ir by only one carbon, so it's well on the way to splitting.", "Ir(MeCp)(cod)* on the clean face has a ring that lies on the slab, and holds its Ir by only one carbon, so it's well on the way to splitting."]}, "run_times": ["a search for a fragment's layers with the learned potential PET-MAD (163 atoms): 3,599 s on 16 vCPUs (AMD EPYC).", "anneals by molecular dynamics, and relaxations with a learned potential, and not DFT (130 atoms): 64 s on one shared H100.", "relaxations with a learned potential, and not DFT (130 atoms): 1 s on one shared H100.", "rev-vdW-DF2 relaxation of a slab in our DFT code, 4 runs (130 atoms): 131 to 173 s each on 16 vCPUs (AMD EPYC).", "rev-vdW-DF2 single point on a slab in our DFT code, with a search for lower electronic states, 4 runs (130 to 164 atoms): 123 to 806 s each on 16 vCPUs (AMD EPYC, Intel Xeon).", "a search for a fragment's poses with the learned potential PET-MAD (154 atoms): 2,899 s on 16 vCPUs (Intel Xeon).", "a search for a step's saddles with the learned potential PET-MAD, 2 runs (154 to 164 atoms): 1,415 to 2,690 s each on 16 vCPUs (AMD EPYC, Intel Xeon).", "a search for a fragment's poses among spectators with the learned potential PET-MAD (164 atoms): 1,885 s on 16 vCPUs (AMD EPYC).", "rev-vdW-DF2 search for a saddle and its ends in our DFT code, with the learned potential PET-MAD choosing the steps (164 atoms): 2,858 s on 16 vCPUs (AMD EPYC).", "r²SCAN+rVV10 single point on a slab in our DFT code, with a search for lower electronic states, 2 runs (130 to 164 atoms): 235 to 283 s each on 16 vCPUs (AMD EPYC).", "optB88-vdW single point on a slab in our DFT code, with a search for lower electronic states, 2 runs (130 to 164 atoms): 80 to 104 s each on 16 vCPUs (AMD EPYC).", "RPBE single point on a slab in our DFT code, with a search for lower electronic states, 2 runs (130 to 164 atoms): 65 to 74 s each on 16 vCPUs (AMD EPYC).", "rev-vdW-DF2 force constants of an adsorbate by finite differences in our DFT code, 6 runs (164 atoms): 1,330 to 2,574 s each on 16 vCPUs (AMD EPYC, Intel Xeon)."]}